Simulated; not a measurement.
{"formula": "ZnBeS2", "space_group": "Pna2_1", "property": "phonon spectrum", "method": {"name": "harmonic phonons by finite displacements in r²SCAN", "program": "The DFT code for the forces and phonopy 4.13 for the interpolation, with our own scripts for the force constants and sums", "known_error": "In our tests of r²SCAN on insulators without moments, the highest optical frequency at Γ, without any longitudinal shift, was typically 1.3% from the measured one (91 crystals) and the entropy at 298 K 1.2% (62), with nine in ten within about 6 and 4%, but one soft polar mode was 30% too low."}, "notes": ["The force constants are from frozen waves at 8 distinct wavevectors, on a superlattice that is at least 11 Å across.", "The LO–TO splitting is from Born charges and ε∞ found by perturbation theory with r²SCAN.", "The optical frequencies at Γ are without the shift of the longitudinal modes.", "The sums over the modes are given whether or not the crystal survives to each temperature, and leave out anharmonicity and thermal expansion.", "An instability between the calculated wavevectors could be missed, as could a weak one to a uniform strain.", "The Debye temperature is that of a Debye spectrum with the same mean frequency, and can lie far from the usual one, which rests on the sound waves.", "The dispersion's lines are in the reciprocal axes of the conventional cell, and run from Γ up to the wave that doubles the primitive cell. A point with * is interpolated, which is least sure for the lowest branches, and can make a real mode imaginary. At ζ = 0 the longitudinal modes have their shift for that direction.", "Wavevectors q are in the reciprocal axes of the conventional cell.", "The remaining notes are on the crystal's structure and ground state.", "The gap in r²SCAN is typically 20 to 30% too narrow, by our tests."], "structure": {"cell": {"a": 6.238, "b": 7.251, "c": 5.95}, "sites": [["Zn", "4a", 0.0877, 0.1239, 0], ["Be", "4a", 0.077, 0.6255, 0.0015], ["S", "4a", 0.0669, 0.6096, 0.6447], ["S", "4a", 0.0988, 0.1404, 0.6093]], "relaxed_in": "r²SCAN", "starting_structure": "a calculated one from the Alexandria database"}, "values": {"has_imaginary_modes": false, "highest_frequency_cm-1": 605, "optical_frequencies_at_gamma_cm-1": [92, 95, 95, 111, 115, 126, 128, 137, 142, 185, 186, 202, 207, 210, 238, 240, 286, 288, 294, 298, 303, 304, 314, 316, 320, 327, 331, 333, 333, 335, 342, 351, 361, 494, 502, 504, 513, 516, 521, 526, 529, 533, 554, 557, 569], "highest_longitudinal_frequency_at_gamma_cm-1": 605, "frequencies_at_zone_boundary_cm-1": {"q = (0, 1/2, 0)": [74, 74, 79, 79, 113, 113, 123, 123, 132, 132, 136, 136, 192, 192, 201, 201, 211, 211, 273, 273, 288, 288, 300, 300, 303, 303, 321, 321, 327, 327, 336, 336, 344, 344, 354, 354, 502, 502, 504, 504, 514, 514, 529, 529, 534, 534, 595, 595], "q = (1/2, 0, 0)": [76, 76, 82, 82, 97, 97, 114, 114, 122, 122, 131, 131, 197, 197, 202, 202, 214, 214, 266, 266, 285, 285, 295, 295, 312, 312, 316, 316, 323, 323, 331, 331, 345, 345, 357, 357, 496, 496, 516, 516, 527, 527, 533, 533, 543, 543, 588, 588], "q = (0, 0, 1/2)": [76, 76, 78, 78, 104, 104, 105, 105, 130, 130, 132, 132, 190, 190, 196, 196, 223, 223, 268, 268, 286, 286, 301, 301, 309, 309, 320, 320, 325, 325, 332, 332, 341, 341, 354, 354, 500, 500, 502, 502, 534, 534, 547, 547, 557, 557, 580, 580], "q = (0, 1/2, 1/2)": [94, 94, 100, 100, 106, 106, 121, 121, 126, 126, 140, 140, 191, 191, 206, 206, 232, 232, 249, 249, 287, 287, 293, 293, 310, 310, 318, 318, 334, 334, 338, 338, 341, 341, 346, 346, 500, 500, 502, 502, 533, 533, 537, 537, 549, 549, 587, 587], "q = (1/2, 0, 1/2)": [94, 94, 94, 94, 111, 111, 111, 111, 125, 125, 125, 125, 194, 194, 194, 194, 249, 249, 249, 249, 286, 286, 286, 286, 308, 308, 308, 308, 327, 327, 327, 327, 352, 352, 352, 352, 497, 497, 497, 497, 547, 547, 547, 547, 573, 573, 573, 573], "q = (1/2, 1/2, 0)": [95, 95, 97, 97, 103, 103, 113, 113, 130, 130, 139, 139, 199, 199, 205, 205, 232, 232, 244, 244, 285, 285, 290, 290, 308, 308, 318, 318, 337, 337, 338, 338, 341, 341, 343, 343, 496, 496, 512, 512, 529, 529, 529, 529, 537, 537, 588, 588], "q = (1/2, 1/2, 1/2)": [98, 98, 102, 102, 112, 112, 118, 118, 134, 134, 136, 136, 195, 195, 202, 202, 252, 252, 256, 256, 278, 278, 285, 285, 307, 307, 314, 314, 324, 324, 328, 328, 347, 347, 347, 347, 495, 495, 500, 500, 537, 537, 547, 547, 564, 564, 580, 580]}, "dispersion_cm-1": {"(ζ, 0, 0)": {"ζ = 0": [0, 0, 0, 92, 95, 95, 111, 115, 126, 128, 137, 142, 186, 194, 202, 207, 210, 238, 240, 286, 288, 294, 298, 303, 304, 314, 316, 320, 327, 331, 333, 333, 342, 346, 351, 362, 494, 504, 513, 516, 520, 521, 526, 529, 551, 554, 557, 597], "ζ = 1/4*": [44, 46, 83, 90, 98, 101, 108, 115, 116, 128, 131, 135, 182, 193, 199, 204, 211, 239, 252, 278, 287, 291, 297, 300, 303, 310, 312, 322, 323, 328, 335, 336, 344, 346, 349, 361, 493, 503, 515, 516, 521, 525, 531, 532, 545, 547, 572, 596], "ζ = 1/2": [76, 76, 82, 82, 97, 97, 114, 114, 122, 122, 131, 131, 197, 197, 202, 202, 214, 214, 266, 266, 285, 285, 295, 295, 312, 312, 316, 316, 323, 323, 331, 331, 345, 345, 357, 357, 496, 496, 516, 516, 527, 527, 533, 533, 543, 543, 588, 588]}, "(0, ζ, 0)": {"ζ = 0": [0, 0, 0, 92, 95, 95, 111, 115, 127, 128, 137, 142, 185, 186, 202, 207, 222, 238, 240, 288, 293, 294, 298, 303, 304, 316, 318, 320, 328, 331, 333, 333, 335, 342, 351, 361, 495, 502, 504, 513, 516, 521, 526, 533, 536, 557, 569, 605], "ζ = 1/4*": [40, 42, 74, 94, 97, 110, 117, 118, 125, 125, 136, 141, 188, 189, 204, 206, 217, 219, 258, 282, 288, 295, 297, 302, 305, 314, 315, 322, 326, 330, 332, 335, 337, 346, 352, 359, 497, 502, 504, 513, 514, 517, 526, 532, 534, 544, 581, 603], "ζ = 1/2": [74, 74, 79, 79, 113, 113, 123, 123, 132, 132, 136, 136, 192, 192, 201, 201, 211, 211, 273, 273, 288, 288, 300, 300, 303, 303, 321, 321, 327, 327, 336, 336, 344, 344, 354, 354, 502, 502, 504, 504, 514, 514, 529, 529, 534, 534, 595, 595]}, "(0, 0, ζ)": {"ζ = 0": [0, 0, 0, 92, 95, 95, 111, 116, 126, 128, 137, 142, 185, 188, 207, 210, 213, 238, 240, 286, 288, 296, 298, 303, 304, 314, 316, 320, 327, 333, 333, 335, 340, 342, 351, 361, 494, 502, 504, 516, 516, 521, 529, 533, 554, 557, 569, 590], "ζ = 1/4*": [46, 46, 89, 90, 96, 99, 106, 114, 121, 122, 132, 138, 183, 188, 198, 204, 208, 247, 252, 285, 289, 292, 294, 300, 306, 306, 318, 320, 325, 331, 332, 338, 339, 345, 352, 356, 497, 501, 505, 505, 522, 536, 538, 538, 556, 557, 571, 587], "ζ = 1/2": [76, 76, 78, 78, 104, 104, 105, 105, 130, 130, 132, 132, 190, 190, 196, 196, 223, 223, 268, 268, 286, 286, 301, 301, 309, 309, 320, 320, 325, 325, 332, 332, 341, 341, 354, 354, 500, 500, 502, 502, 534, 534, 547, 547, 557, 557, 580, 580]}}, "density_of_states": {"bin_width_cm-1": 40, "percent_of_modes": [0, 2, 15, 8, 5, 7, 5, 16, 17, 0, 0, 0, 9, 11, 5, 0]}, "mean_frequency_cm-1": 304, "mean_frequency_by_element_cm-1": {"Zn": 155, "Be": 488, "S": 287}, "debye_temperature_of_the_mean_frequency_K": 584, "widest_gap_cm-1": 131, "branch_groups": [{"branches": 12, "range_cm-1": [0, 146], "kinetic_energy_percent": {"Zn": 73, "S": 24}}, {"branches": 24, "range_cm-1": [182, 362], "kinetic_energy_percent": {"S": 81, "Zn": 13}}, {"branches": 12, "range_cm-1": [493, 605], "kinetic_energy_percent": {"Be": 85, "S": 14}}], "zero_point_energy_meV_per_atom": 56.6, "vibrational_free_energy_meV_per_atom": {"50 K": 56, "100 K": 55, "200 K": 44, "298 K": 26, "600 K": -70, "1000 K": -253}, "vibrational_entropy_J_per_K_mol_atoms": {"50 K": 1.4, "100 K": 5.5, "200 K": 14.5, "298 K": 21.9, "600 K": 37.5, "1000 K": 49.8}, "isochoric_heat_capacity_J_per_K_mol_atoms": {"50 K": 3.4, "100 K": 9.0, "200 K": 16.8, "298 K": 20.4, "600 K": 23.6, "1000 K": 24.4}, "isochoric_specific_heat_at_298_K_J_per_g_K": 0.589, "mean_on_site_force_constant_N_per_m": {"Zn": 119, "Be": 134, "S": 175}, "rms_displacement_along_one_axis_at_298_K_Å": {"Zn": 0.092, "Be": 0.09, "S": 0.078}, "rms_displacement_along_one_axis_at_0_K_Å": {"Zn": 0.045, "Be": 0.067, "S": 0.047}, "rms_displacement_by_axis_at_298_K_Å": {"Zn": {"a": 0.093, "b": 0.092, "c": 0.092}, "Be": {"a": 0.09, "b": 0.09, "c": 0.09}, "S": {"a": 0.079, "b": 0.079, "c": 0.077}}}, "ground_state": {"method": "r²SCAN", "program": "dft", "energy_above_hull_meV_per_atom": 14, "magnetic_order": "none"}, "notes_on_the_results": {"notes": ["The zone's boundary is listed only where a wave doubles the cell. The softest mode there has 61% of its kinetic energy on Zn and 35% on S, and moves the atoms mostly along c. Zn moves furthest."]}, "run_times": {"this_property": ["r²SCAN single point, 109 runs: from 11 s (16 atoms, 32 k-points) to 39 s (32 atoms, 16 k-points) on 4 vCPUs (AMD EPYC), summing to 46 min.", "r²SCAN DFPT permittivity and Born charges with their ground state (16 atoms, 36 k-points, further k-points of its own for the field's response): 18 s on 16 vCPUs (AMD EPYC).", "phonopy, phonon spectrum and thermal properties from given force constants (16 atoms): 5 s on 4 vCPUs (Intel Xeon).", "phonopy, phonon density of states from given force constants (16 atoms): 2 s on 4 vCPUs (Intel Xeon).", "phonopy, phonon dispersion from given force constants (16 atoms): 1 s on 4 vCPUs (Intel Xeon).", "Together these used 3.1 vCPU-hours."]}}